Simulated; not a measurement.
{"series": "Decomposition of Hf(L)3 in the gas", "what_changes": "the ligand L", "about": "These values are gathered from the members' own records, and the series may have further members that aren't given here. A pair of members is compared in the methods that have both. The methods disagree on it if two put it in opposite orders, each by more than any stated margin, and it's otherwise too close to tell if one is within that margin. Signs are counted likewise. A percentage is null where the mean size is within the margin. Agreement between methods doesn't show that they're right.", "quantities": [{"quantity": "log10 of the forward rate per second of the first step of decomposition, or of a ceiling on it, at 300 °C", "methods_and_checks": ["Single points in Gaussian bases in the DFT code, on PBE0-D3(BJ) structures, for the single steps that a search with the learned potential OrbMol-v2 found likeliest. Saddles have transition-state theory's rates, and bonds that break without one a ceiling, from rejoining at every collision. The rates are for 10 Pa of the vapour in 100 Pa of N2, and are forward ones alone, so less is lost where the products rejoin. Surfaces, chains and routes of several steps aren't counted, and can be far faster. Against 5 measured rates of silanes' and aluminium alkyls' eliminations at high pressure, the rates were off by a mean factor of 18.1 in ωB97M-V, 19.8 in PBE0-D3(BJ) and 86.0 in r²SCAN-D4. As free-energy barriers, in ωB97M-V, 8 differences between them of over 0.2 eV (0.68 on average) were 29% off, and 100% had the right sign. So ωB97M-V missed our pass mark (tenfold, with differences under 50% off and 85% right in sign). No transition metal's rate was checked, nor the slowing at low pressure."], "members": [{"member": "HfBr3", "note": "In ωB97M-V at 300 °C the fastest is HfBr3 → HfBr2 + Br, which has only a ceiling. It's for single molecules, with no oligomer counted. Its own record has doubts.", "ωB97M-V": -23.4, "PBE0-D3(BJ)": -25.8, "r²SCAN-D4": -27.1, "ωB97M(2)": -25.3, "CCSD(T)": -24.5}, {"member": "HfCl3", "note": "In ωB97M-V at 300 °C the fastest is HfCl3 → HfCl2 + Cl, which has only a ceiling. It's for single molecules, with no oligomer counted. Its own record has doubts.", "ωB97M-V": -30.4, "PBE0-D3(BJ)": -31.9, "r²SCAN-D4": -33.3, "ωB97M(2)": -31.1, "CCSD(T)": -30.2}, {"member": "HfF3", "note": "In ωB97M-V at 300 °C the fastest is HfF3 → HfF2 + F, which has only a ceiling. It's for single molecules, with no oligomer counted.", "ωB97M-V": -43.6, "PBE0-D3(BJ)": -44.6, "r²SCAN-D4": -46.7, "ωB97M(2)": -44.0, "CCSD(T)": -43.9}, {"member": "HfI3", "note": "In ωB97M-V at 300 °C the fastest is HfI3 → HfI2 + I, which has only a ceiling. It's for single molecules, with no oligomer counted. Its own record has doubts.", "ωB97M-V": -16.3, "PBE0-D3(BJ)": -18.8, "r²SCAN-D4": -19.5, "ωB97M(2)": -18.6, "CCSD(T)": -17.7}], "agreement": {"margin": 0.5, "all methods": {"on_each_member's_sign": {"agree": 4, "disagree": 0}, "on_each_pair's_order": {"agree": 6, "disagree": 0}}, "PBE0-D3(BJ) against ωB97M-V": {"on_each_member's_sign": {"agree": 4, "disagree": 0}, "on_each_pair's_order": {"agree": 6, "disagree": 0}, "mean_difference": -1.85, "mean_absolute_difference_as_percent_of_the_mean_size": 6.5, "mean_absolute_difference_in_changes_between_members_as_percent_of_their_mean_size": 6.1}, "r²SCAN-D4 against ωB97M-V": {"on_each_member's_sign": {"agree": 4, "disagree": 0}, "on_each_pair's_order": {"agree": 6, "disagree": 0}, "mean_difference": -3.23, "mean_absolute_difference_as_percent_of_the_mean_size": 11.3, "mean_absolute_difference_in_changes_between_members_as_percent_of_their_mean_size": 2.8}, "ωB97M(2) against ωB97M-V": {"on_each_member's_sign": {"agree": 4, "disagree": 0}, "on_each_pair's_order": {"agree": 6, "disagree": 0}, "mean_difference": -1.33, "mean_absolute_difference_as_percent_of_the_mean_size": 4.7, "mean_absolute_difference_in_changes_between_members_as_percent_of_their_mean_size": 7.8}, "CCSD(T) against ωB97M-V": {"on_each_member's_sign": {"agree": 4, "disagree": 0}, "on_each_pair's_order": {"agree": 6, "disagree": 0}, "mean_difference": -0.65, "mean_absolute_difference_as_percent_of_the_mean_size": 2.6, "mean_absolute_difference_in_changes_between_members_as_percent_of_their_mean_size": 6.3}}}]}